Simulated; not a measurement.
{"fragment": "CHOH", "formula": "CH2O", "covered_by": "(EtCp)*, 3 in the cell, or 1.9 a nm²", "abbreviations": {"EtCp": "ethylcyclopentadienyl, C7H9"}, "face": "Ru(0001)", "about": "Part of a network of reactions for the thermal atomic layer deposition of Ru on itself. The slab was cut from the crystal at rev-vdW-DF2's lattice (a = 2.711, c = 4.276 Å), and is 6.4 Å thick, with its lowest 50% of atoms held. In rev-vdW-DF2's tests of this slab with Cl, CO and an adatom, a finer k-mesh than the energies' moved an energy of adsorption by up to 0.01 eV (0.5%), a wider cell (where the site was the same) by 0.01 eV (0.6%), and more held layers by 0.07 eV (3.3%), where the percentages are of those energies' mean size.", "method": "Plane-wave PAW DFT in our DFT code. rev-vdW-DF2 made the structures and vibrations, from starts that learned potentials proposed, and r²SCAN+rVV10, optB88-vdW and RPBE are single points on those structures. optB88-vdW is close kin to rev-vdW-DF2, so their agreement shows little. RPBE has no dispersion, so it binds large fragments too weakly, to the slab and to each other. A star marks what is adsorbed. Energies are electronic, with no zero-point energy unless they say so. PET-MAD ran with D3 dispersion. The slab is Ru100, with its lowest 50 atoms held, in a cell of 1.59 nm² by 25 Å, with a dipole correction. Its k-mesh is 2×2 shifted for structures and 3×3 shifted for energies, which are extrapolated from a Gaussian smearing of 0.2 eV. Each energy had a search for lower electronic states. rev-vdW-DF2's also tested for a magnet, and the other methods have spin only where it found one. In a bond or a structure the slab's atoms are marked (s) and the layer's (l), and z is from the slab's highest atom under the layer alone. Atoms count as bonded within 1.22 times the sum of their covalent radii plus 0.1 Å, and hollows of different stacking aren't told apart. Wavenumbers are with the slab held still, so by the reduced mass the stretch of a bond to one of its atoms is too low, by up to about half where that atom is much the lighter. The layer is held still too, so the stretch of a heavy atom's bond to one of its light atoms can be several times too low. The layer's copies are spectators, and whatever the equation names is added to them. Every structure has that same count, which stay whole on the slab but are arranged anew, and its energy is taken against the layer alone, as its own search arranged it, which needn't be the lowest way. What is added can squeeze the spectators into the rest of a small cell, which can cost more than on a wide face at this coverage. Only a metal atom that is added, bare or in a complex, may bond to spectators, and not if one of its ligands is their like. Any other bond to one counts as another species, and so as another step. Whether such a layer would form, or last at a process's temperature, isn't tested here.", "the_layer_alone_in_rev-vdW-DF2": {"copies_by_their_bonds": {"C to 1 Ru (×4); C to 2 Ru": 2, "C to 1 Ru (×5)": 1}}, "known_errors": ["Against 9 binding energies of H, O and small molecules on Ru, Rh and Ir, derived from measurements, the mean absolute error was 0.33 eV (29% of the mean size) in rev-vdW-DF2, 0.49 (43%) in r²SCAN+rVV10, 0.33 (29%) in optB88-vdW and 0.29 (25%) in RPBE. In rev-vdW-DF2, all of them were too strong. RPBE's error is mostly that of NH₃ and two alkanes, which it binds too weakly or not at all. In rev-vdW-DF2, 7 differences between them of over 0.2 eV (0.61 on average) were 25% off, and 100% had the right sign. So rev-vdW-DF2 missed our pass mark (0.2 eV and 25%, with differences under 50% off and 85% right in sign). Trends between faces are barely tested. No measured case had a halogen, a precursor or a large ligand, or was on Mo or a compound.", "That check is of clean faces. Among spectators only two values were checked, water's binding among O on Ru and CO's barrier to burning among O on Rh (with 0.44 of a layer, against the measured 0.5), and the mean absolute error was 0.18 eV (20% of the mean size) in rev-vdW-DF2, 0.33 (37%) in r²SCAN+rVV10, 0.18 (21%) in optB88-vdW and 0.27 (30%) in RPBE. These are too few for a pass.", "A lower arrangement may exist. A fragment that is no step's reactant has seldom had such a start.", "Of 161 random states and tops on covered faces, a search twice as long from another seed found one lower by over 0.1 eV for 29 (18%), by 1.12 eV at most, and only a higher one for 25. It found one for 1 of the 2 that had none.", "In 14 random cases with no spin in the narrower cells, VASP's r²SCAN+rVV10 gave the saddles' heights over their two ends within 0.008 eV of this program's on average (1.0% of their mean size), and 0.04 eV at worst."], "search": "The learned potential PET-MAD relaxed 73 starts, and then 48 changes to the lowest. Another learned potential relaxed the lowest again. DFT relaxed 4 of the proposed structures.", "reaction": "CH4(g) + H2O(g) → CHOH* + 2 H2(g)", "its_energy_eV": {"covered": {"rev-vdW-DF2": 1.24, "r²SCAN+rVV10": 1.29, "optB88-vdW": 1.26, "RPBE": 2.28, "range": "1.04 eV, 69% of their mean size (0.05 eV without RPBE)", "signs": "agree"}, "clean": {"rev-vdW-DF2": 1.15, "r²SCAN+rVV10": 1.19, "optB88-vdW": 1.17, "RPBE": 1.98}}, "rise_from_the_clean_face_eV": {"rev-vdW-DF2": 0.1, "r²SCAN+rVV10": 0.1, "optB88-vdW": 0.09, "RPBE": 0.3, "range": "0.21 eV, 142% of their mean size (0.01 eV without RPBE)", "signs": "agree"}, "in_rev-vdW-DF2": {"bonded": "C to 2 Ru; O to 1 Ru", "bonded_on_the_clean_face": "C to 2 Ru; O to 1 Ru", "bonds_to_the_slab_Å": {"C1–Ru(s)": [2.06, 2.08], "O3–Ru(s)": [2.24]}, "own_bonds_Å": {"C1–H2": 1.11, "C1–O3": 1.5, "O3–H4": 0.98}, "bader_charge_e": -0.49, "bader_charges_e": {"C1": -0.03, "H2": 0.01, "O3": -1.01, "H4": 0.55}, "work_function_eV": {"the_layer_alone": 3.76, "with_it": 3.66}, "wavenumbers_cm-1": "188 200 311 391 512 551 629 716 1092 1193 2877 3474", "to_the_nearest_spectators_Å": ["H2–H(l) 2.22", "C1–H(l) 2.81", "O3–C(l) 3.28"], "structure_Å": "C1 0.00 0.00 1.49; H2 -0.58 0.32 2.38; O3 1.23 -0.68 2.00; H4 1.85 0.03 2.30; Ru(s) 0.42 1.33 -0.05; Ru(s) -0.91 -1.02 -0.05; Ru(s) 1.83 -1.01 -0.13; H(l) -2.80 0.44 2.35; H(l) 1.04 2.27 2.79; C(l) 0.65 -3.85 2.57"}, "notes": ["Some of the clean face's values are from a cell of another width."], "doubts": ["Some of these results are doubtful; see the notes after them."], "notes_on_the_results": {"doubts": ["In rev-vdW-DF2 2 of 4 starts of CHOH* didn't stay as they were. The lowest of those became COH* + H*, 0.73 eV below the given state, which may be short-lived.", "In rev-vdW-DF2 1 of 4 starts of CHOH* on the clean face didn't stay as they were. The lowest of those became COH* + H*, 0.90 eV below the given state, which may be short-lived."]}, "run_times": ["a search for a fragment's layers with the learned potential PET-MAD (244 atoms): 4,527 s on 16 vCPUs (AMD EPYC).", "anneals by molecular dynamics, and relaxations with a learned potential, and not DFT (148 atoms): 138 s on one shared H100.", "relaxations with a learned potential, and not DFT, 2 runs (148 to 152 atoms): 2 s each on one shared H100.", "rev-vdW-DF2 relaxation of a slab in our DFT code, 8 runs (148 to 152 atoms): 525 to 2,122 s each on 16 vCPUs (AMD EPYC, Intel Xeon).", "rev-vdW-DF2 single point on a slab in our DFT code, with a search for lower electronic states, 4 runs (148 to 152 atoms): 71 to 1,077 s each on 16 vCPUs (AMD EPYC, Intel Xeon).", "a search for a fragment's poses with the learned potential PET-MAD (104 atoms): 357 s on 16 vCPUs (Intel Xeon).", "a search for a fragment's poses among spectators with the learned potential PET-MAD (152 atoms): 709 s on 16 vCPUs (AMD EPYC).", "r²SCAN+rVV10 single point on a slab in our DFT code, with a search for lower electronic states, 2 runs (148 to 152 atoms): 371 to 409 s each on 16 vCPUs (AMD EPYC).", "optB88-vdW single point on a slab in our DFT code, with a search for lower electronic states, 2 runs (148 to 152 atoms): 160 to 276 s each on 16 vCPUs (AMD EPYC, Intel Xeon).", "RPBE single point on a slab in our DFT code, with a search for lower electronic states, 2 runs (148 to 152 atoms): 97 to 127 s each on 16 vCPUs (AMD EPYC).", "rev-vdW-DF2 force constants of an adsorbate by finite differences in our DFT code (152 atoms): 1,180 s on 16 vCPUs (AMD EPYC)."]}